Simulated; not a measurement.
{"formula": "CaSiO3", "space_group": "C2/c", "property": "Raman spectrum", "method": {"name": "harmonic modes at Γ, from force constants, Born charges and Raman tensors by perturbation theory in r²SCAN, with Placzek's formula for a powder's areas at 532 nm and 300 K, off resonance", "program": "The DFT code, with our own scripts for the modes, their symmetries and their areas", "known_error": "In our tests on 40 insulators, half of 110 measured Raman lines were met within 1.4%, and nine in ten within 7%; the line of largest area was the one that is measured strongest in 8 of 10 crystals (whose spectra we took from memory), and no efficiency was set against a measured one."}, "notes": ["Strongest means of largest area. Widths aren't calculated, and a narrow line may stand taller.", "Only a few kinds of bond are examined in naming a mode's motion, so it may also stretch others.", "The remaining notes are on the crystal's structure and ground state.", "A real form can lie above another if it is made at high pressure or temperature. DFT can also misrank two forms, as r²SCAN puts rutile above anatase, and hcp Co above bcc.", "The gap in r²SCAN is typically 20 to 30% too narrow, by our tests."], "caution": "Some of these results are doubtful; see the notes after them.", "structure": {"cell": {"a": 11.806, "b": 6.846, "c": 10.513, "beta": 111.26}, "sites": [["Ca", "4c", 0.25, 0.25, 0], ["Ca", "8f", 0.0869, 0.2407, 0.499], ["Si", "4e", 0, 0.8407, 0.25], ["Si", "8f", 0.1281, 0.4528, 0.2447], ["O", "4e", 0, 0.3581, 0.25], ["O", "8f", 0.0499, 0.0558, 0.8948], ["O", "8f", 0.1116, 0.3061, 0.7477], ["O", "8f", 0.1277, 0.4043, 0.096], ["O", "8f", 0.2293, 0.3989, 0.3876]], "relaxed_in": "r²SCAN", "starting_structure": "a measured one from the Crystallography Open Database"}, "values": {"lines_allowed_by_symmetry": 42, "strongest_line_cm-1": 577, "strongest_line_percent_of_area": 22, "strongest_line_efficiency_1e-9_per_cm_per_sr": 26, "total_efficiency_1e-9_per_cm_per_sr": 120, "lines": [{"frequency_cm-1": 92, "symmetry": "Bg", "area_percent_of_strongest": 3, "kinetic_energy_and_motion": "O 66%, Si 19%, Ca 15%; turns Si₃O₉ groups"}, {"frequency_cm-1": 121, "symmetry": "Bg", "area_percent_of_strongest": 10, "kinetic_energy_and_motion": "O 86%; bends Si₃O₉ groups"}, {"frequency_cm-1": 132, "symmetry": "Ag", "area_percent_of_strongest": 24, "kinetic_energy_and_motion": "O 49%, Ca 28%, Si 23%"}, {"frequency_cm-1": 143, "symmetry": "Bg", "area_percent_of_strongest": 22, "kinetic_energy_and_motion": "O 55%, Si 34%; shifts Si₃O₉ groups"}, {"frequency_cm-1": 150, "symmetry": "Ag", "area_percent_of_strongest": 2, "kinetic_energy_and_motion": "O 77%"}, {"frequency_cm-1": 176, "symmetry": "Ag", "area_percent_of_strongest": 7, "kinetic_energy_and_motion": "O 51%, Ca 44%"}, {"frequency_cm-1": 181, "symmetry": "Bg", "area_percent_of_strongest": "<1", "kinetic_energy_and_motion": "O 51%, Ca 43%"}, {"frequency_cm-1": 186, "symmetry": "Bg", "area_percent_of_strongest": 8, "kinetic_energy_and_motion": "Ca 74%, O 20%"}, {"frequency_cm-1": 186, "symmetry": "Ag", "area_percent_of_strongest": 2, "kinetic_energy_and_motion": "O 61%, Ca 29%; turns Si₃O₉ groups"}, {"frequency_cm-1": 196, "symmetry": "Ag", "area_percent_of_strongest": 2, "kinetic_energy_and_motion": "Ca 74%, O 17%"}, {"frequency_cm-1": 207, "symmetry": "Bg", "area_percent_of_strongest": "<1", "kinetic_energy_and_motion": "O 44%, Ca 30%, Si 26%"}, {"frequency_cm-1": 213, "symmetry": "Bg", "area_percent_of_strongest": "<1", "kinetic_energy_and_motion": "O 65%, Si 22%"}, {"frequency_cm-1": 217, "symmetry": "Bg", "area_percent_of_strongest": "<1", "kinetic_energy_and_motion": "O 79%; bends Si₃O₉ groups"}, {"frequency_cm-1": 222, "symmetry": "Ag", "area_percent_of_strongest": 4, "kinetic_energy_and_motion": "Ca 77%, O 16%"}, {"frequency_cm-1": 247, "symmetry": "Bg", "area_percent_of_strongest": "<1", "kinetic_energy_and_motion": "Ca 70%, O 24%"}, {"frequency_cm-1": 295, "symmetry": "Ag", "area_percent_of_strongest": 8, "kinetic_energy_and_motion": "O 84%; bends Si₃O₉ groups"}, {"frequency_cm-1": 311, "symmetry": "Bg", "area_percent_of_strongest": 6, "kinetic_energy_and_motion": "O 73%, Si 18%; bends Si₃O₉ groups"}, {"frequency_cm-1": 323, "symmetry": "Ag", "area_percent_of_strongest": 6, "kinetic_energy_and_motion": "O 77%; bends Si₃O₉ groups"}, {"frequency_cm-1": 326, "symmetry": "Ag", "area_percent_of_strongest": 3, "kinetic_energy_and_motion": "O 88%; bends Si₃O₉ groups"}, {"frequency_cm-1": 335, "symmetry": "Ag", "area_percent_of_strongest": 4, "kinetic_energy_and_motion": "O 91%; bends Si₃O₉ groups"}, {"frequency_cm-1": 343, "symmetry": "Bg", "area_percent_of_strongest": 3, "kinetic_energy_and_motion": "O 86%; bends Si₃O₉ groups"}, {"frequency_cm-1": 369, "symmetry": "Bg", "area_percent_of_strongest": 30, "kinetic_energy_and_motion": "O 89%; bends Si₃O₉ groups"}, {"frequency_cm-1": 370, "symmetry": "Ag", "area_percent_of_strongest": 32, "kinetic_energy_and_motion": "O 87%; bends Si₃O₉ groups"}, {"frequency_cm-1": 417, "symmetry": "Bg", "area_percent_of_strongest": "<1", "kinetic_energy_and_motion": "O 72%, Si 28%; bends Si₃O₉ groups"}, {"frequency_cm-1": 417, "symmetry": "Ag", "area_percent_of_strongest": "<1", "kinetic_energy_and_motion": "O 71%, Si 29%; bends Si₃O₉ groups"}, {"frequency_cm-1": 466, "symmetry": "Bg", "area_percent_of_strongest": "<1", "kinetic_energy_and_motion": "Si 51%, O 48%; bends Si₃O₉ groups"}, {"frequency_cm-1": 502, "symmetry": "Bg", "area_percent_of_strongest": 7, "kinetic_energy_and_motion": "O 71%, Si 25%; bends Si₃O₉ groups"}, {"frequency_cm-1": 511, "symmetry": "Ag", "area_percent_of_strongest": 7, "kinetic_energy_and_motion": "O 73%, Si 24%; bends Si₃O₉ groups"}, {"frequency_cm-1": 548, "symmetry": "Ag", "area_percent_of_strongest": 9, "kinetic_energy_and_motion": "O 77%, Si 22%; bends Si₃O₉ groups"}, {"frequency_cm-1": 564, "symmetry": "Bg", "area_percent_of_strongest": "<1", "kinetic_energy_and_motion": "O 86%; bends Si₃O₉ groups"}, {"frequency_cm-1": 577, "symmetry": "Ag", "area_percent_of_strongest": 100, "kinetic_energy_and_motion": "O 56%, Si 43%; stretches Si–O symmetrically"}, {"frequency_cm-1": 712, "symmetry": "Bg", "area_percent_of_strongest": "<1", "kinetic_energy_and_motion": "Si 61%, O 38%; stretches Si–O"}, {"frequency_cm-1": 712, "symmetry": "Ag", "area_percent_of_strongest": "<1", "kinetic_energy_and_motion": "Si 62%, O 37%; stretches Si–O"}, {"frequency_cm-1": 926, "symmetry": "Bg", "area_percent_of_strongest": "<1", "kinetic_energy_and_motion": "O 79%, Si 21%; stretches Si–O antisymmetrically"}, {"frequency_cm-1": 928, "symmetry": "Bg", "area_percent_of_strongest": 3, "kinetic_energy_and_motion": "O 73%, Si 27%; stretches Si–O"}, {"frequency_cm-1": 932, "symmetry": "Ag", "area_percent_of_strongest": 12, "kinetic_energy_and_motion": "O 71%, Si 29%; stretches Si–O"}, {"frequency_cm-1": 985, "symmetry": "Ag", "area_percent_of_strongest": 96, "kinetic_energy_and_motion": "O 74%, Si 26%; stretches Si–O"}, {"frequency_cm-1": 986, "symmetry": "Bg", "area_percent_of_strongest": "<1", "kinetic_energy_and_motion": "O 89%; stretches Si–O"}, {"frequency_cm-1": 990, "symmetry": "Ag", "area_percent_of_strongest": 14, "kinetic_energy_and_motion": "O 89%; stretches Si–O"}, {"frequency_cm-1": 1076, "symmetry": "Ag", "area_percent_of_strongest": 16, "kinetic_energy_and_motion": "O 54%, Si 46%; stretches Si–O antisymmetrically"}, {"frequency_cm-1": 1083, "symmetry": "Bg", "area_percent_of_strongest": 11, "kinetic_energy_and_motion": "O 53%, Si 47%; stretches Si–O antisymmetrically"}, {"frequency_cm-1": 1171, "symmetry": "Bg", "area_percent_of_strongest": "<1", "kinetic_energy_and_motion": "O 53%, Si 47%; stretches Si–O antisymmetrically"}], "optical_modes_by_where_symmetry_allows_them": {"Raman": "20Ag + 22Bg", "infrared": "22Au + 23Bu"}, "mean_electronic_permittivity": 2.72}, "ground_state": {"method": "r²SCAN", "program": "dft", "energy_above_hull_meV_per_atom": 17, "magnetic_order": "none"}, "notes_on_the_results": {"notes": ["The line at 985 cm⁻¹ is 96% as strong as the strongest, so a small error could make them change places.", "In the vibration at 577 cm⁻¹, with the largest move of an atom taken as 0.1 Å, the first-order changes of length include +0.01 to +0.09 Å for Si–O (1.59 to 1.67 Å long, and changing most at 1.67) and −0.04 to −0.01 Å for Ca–O (2.27 to 2.65 Å long, and changing most at 2.27).", "For the three strongest lines, the sites with at least 15% of the kinetic energy are: Si2 (29%) and O3 (27%) in the Ag line at 577 cm⁻¹; O4 (25%), O2 (24%) and Si1 (17%) in the Ag line at 985 cm⁻¹; O3 (28%), O2 (27%) and O5 (20%) in the Ag line at 370 cm⁻¹. An element's sites are numbered in the structure's order.", "A separate calculation of its harmonic spectrum, by frozen waves, found no imaginary mode at its own wavevectors.", "The remaining notes are on the crystal's structure and ground state.", "The crystal lies 17 meV per atom above another structure of this formula, a measured one (COD 9005777) in space group P-1."]}, "run_times": {"this_property": ["r²SCAN DFPT Γ-point phonons, permittivity and Born charges with their ground state (30 atoms, 24 k-points, further k-points of its own for the field's response): 6 s on one H100 GPU.", "r²SCAN DFPT Raman tensors and χ⁽²⁾ with their ground state (30 atoms, 18 k-points, further k-points of its own for the field's response): 1.7 min on 16 vCPUs (AMD EPYC).", "Together these used 27 vCPU-minutes and 6 s of an H100."]}}